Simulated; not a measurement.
{"formula": "K8BaTe6", "space_group": "I-42m", "property": "electric field gradients and quadrupole couplings", "method": {"name": "r²SCAN+rVV10", "program": "dft", "known_error": "In our tests on 74 crystals, 83 quadrupole couplings of various elements lay typically 10% from the measured ones, and within 25% four times in five, though small ones can be far off."}, "notes": ["The gradients are for atoms at rest. Vzz is the tensor's principal value of largest size. A coupling is the size of eQVzz/h, for the isotope's tabulated quadrupole moment Q (Stone, IAEA, INDC(NDS)-0833, 2021). A site's number counts its element's sites in the structure's order.", "Spin–orbit coupling is left out, which can move the gradients at and beside Te. In our tests it moved some heavy elements' by next to nothing, and Bi's in Bi₂Se₃ by over half."], "caution": "Some of these results are doubtful; see the notes after them.", "structure": {"cell": {"a": 13.667, "c": 6.146}, "sites": [["K", "16j", 0.0882, 0.2793, 0.2592], ["Ba", "2a", 0, 0, 0], ["Te", "4c", 0, 0.5, 0], ["Te", "8i", 0.1557, 0.1557, 0.7566]], "relaxed_in": "r²SCAN+rVV10", "starting_structure": "a calculated one, made by putting other elements into a structure from the Materials Project or the Crystallography Open Database and relaxing it with the learned potential PET-OMat"}, "values": {"sites": {"K": {"Vzz_1e21_V_per_m2": 0.48, "asymmetry": 0.47, "Vzz_axis": "at right angles to c", "isotope": "39K", "quadrupole_coupling_size_MHz": 0.697, "highest_NQR_line_MHz": 0.361}, "Ba": {"Vzz_1e21_V_per_m2": 9.29, "asymmetry": 0.0, "isotope": "137Ba", "quadrupole_coupling_size_MHz": 53.0, "highest_NQR_line_MHz": 26.5}, "Te1": {"Vzz_1e21_V_per_m2": 80.6, "asymmetry": 0.01}, "Te2": {"Vzz_1e21_V_per_m2": -4.18, "asymmetry": 0.34}}}, "ground_state": {"method": "r²SCAN+rVV10", "program": "dft", "energy_above_hull_meV_per_atom": 21, "magnetic_order": "none"}, "notes_on_the_results": {"notes": ["At K, a coarser mesh of k-points changes the gradient by 7%.", "At Ba, Te1 and Te2, a coarser mesh of k-points may change the gradient by up to a quarter, or by 0.04 × 10²¹ V/m² where it is small.", "The remaining notes are on the crystal's structure and ground state.", "Spin–orbit coupling takes the ground state's density of states at the Fermi level from 0.30 to 0.19 per eV per atom."]}, "run_times": {"this_property": ["r²SCAN+rVV10 single point with electric field gradients, 2 runs (15 atoms): 41 s (375 k-points) and 50 s (160 k-points) on 16 vCPUs (Intel Xeon)."]}}